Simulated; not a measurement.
{"formula": "HgIn2Te4", "space_group": "I-42m", "property": "the gap in a hybrid whose share of exact exchange follows the crystal's screening", "method": {"name": "a dielectric-dependent hybrid, starting from the crystal as relaxed in r²SCAN+rVV10", "program": "dft", "run_in": "DD-r²SCANH with spin–orbit coupling", "in_general": "DD-r²SCANH is r²SCAN with a share 1/ε∞ of exact exchange at every range. Elements beyond Ni bring spin–orbit coupling, except beside some lanthanides. Zero-point motion, narrowing wide gaps by up to 1 eV, is omitted. Allowing for both, over 39 solids (Riemelmoser et al., 2026, Nat. Commun. 17, 8323) its mean error was 0.1 eV for gaps under 4.5 eV and 0.4 above. HSE06 rivals it only below 2 eV. The DFT code gives the permittivity and the levels, and our own scripts find the band edges among them.", "caveats": ["This hybrid has no fitted number, but its authors chose r²SCAN as its base by agreement with measured band gaps, and this crystal may have been among those compared.", "Two orderings of Hg and In have been reported. This is the one in I-42m, and the one in I-4 is calculated apart."]}, "structure": {"cell": {"a": 6.217, "c": 12.663}, "sites": [["Hg", "2a", 0, 0, 0], ["In", "4d", 0, 0.5, 0.25], ["Te", "8i", 0.2794, 0.2794, 0.1131]], "relaxed_in": "r²SCAN+rVV10", "starting_structure": "a guess, made by ordering Hg and In as in a defect stannite, in the cell of an entry of the Crystallography Open Database"}, "values": {"band_gap_by_DD-r²SCANH_in_eV": 1.06, "excess_of_the_least_direct_gap_over_the_band_gap_by_DD-r²SCANH_in_eV": 0, "electronic_permittivity_by_r²SCAN": 9.85}, "notes_on_the_results": {"notes": ["The DFT code calculated the crystal as relaxed in r²SCAN+rVV10, with no atom moved, in the dielectric-dependent hybrid DD-r²SCANH, which here is r²SCAN with 10.2% exact exchange at every range.", "That share is the inverse of the electronic permittivity, which by perturbation theory in r²SCAN is 9.85, the mean of the principal values 9.73, 9.91 and 9.91.", "Band gap in DD-r²SCANH, with spin–orbit coupling: 1.06 eV, direct, at Γ. Without the coupling the band gap is 1.34 eV."]}, "run_times": {"this_calculation": ["r²SCAN DFPT permittivity and Born charges with their ground state (7 atoms, 5×5×5 k-mesh, 10×10×10 non-uniform k-mesh for the field's response in a reduced basis): 2.6 min on 16 vCPUs (AMD EPYC).", "r²SCAN-based global hybrid single point (7 atoms, 75 k-points): 27 s on 16 vCPUs (AMD EPYC).", "r²SCAN-based global hybrid single point with band energies (7 atoms, 75 k-points, bands at 4 k-points): 51 s on 16 vCPUs (AMD EPYC).", "r²SCAN+SOC single point with band energies (7 atoms, 75 k-points, with a search for the band edges over many further k-points): 87 s on 16 vCPUs (Intel Xeon).", "r²SCAN-based global hybrid+SOC single point (7 atoms, 75 k-points): 12 min on 16 vCPUs (Intel Xeon).", "Together these used 4.5 vCPU-hours."]}}